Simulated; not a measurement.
{"formula": "Sr2PtSn3", "space_group": "Cm", "property": "plasma frequency and Fermi velocity", "method": {"name": "r²SCAN", "program": "The DFT code and BoltzTraP2 26.3.1", "known_error": "In our tests on 28 metals, its plasma frequencies missed the measured ones by 13% in the median and were mostly too high, most of all in the magnets Fe and FeSn, at 1.7 and 2.6 times the measured."}, "notes": ["BoltzTraP2 interpolated the bands from 1014 irreducible k-points. The sums over the Fermi surface are at 300 K, without spin–orbit coupling. The plasma frequency is Drude's, unscreened. All electrons are taken to have one mean free path λ, which isn't calculated. Correlations that make electrons heavier are left out."], "values": {"plasma_frequency_eV": 2.56, "rms_fermi_velocity_1e5_m_per_s": 4.9, "resistivity_times_mean_free_path_1e-16_ohm_m2": 38.8, "lowest_plasma_frequency_eV": 2.01, "highest_plasma_frequency_eV": 2.87, "resistivity_times_mean_free_path_along_best_axis_1e-16_ohm_m2": 30.3, "resistivity_times_mean_free_path_along_worst_axis_1e-16_ohm_m2": 63.6}, "structure": {"cell": {"a": 11.385, "b": 4.938, "c": 8.037, "beta": 133.19}, "sites": [["Sr", "2a", 0, 0, 0], ["Sr", "2a", 0.1136, 0, 0.6075], ["Pt", "2a", 0.3747, 0, 0.5584], ["Sn", "2a", 0.3846, 0, 0.2201], ["Sn", "2a", 0.6794, 0, 0.9657], ["Sn", "2a", 0.7317, 0, 0.4035]], "relaxed_in": "r²SCAN", "starting_structure": "a calculated one from the Alexandria database"}, "ground_state": {"method": "r²SCAN", "program": "dft", "energy_above_hull_meV_per_atom": 72, "magnetic_order": "none"}, "notes_on_the_results": {"notes": ["The plasma frequency is 2.87 eV along b, 2.72 at 11° from the normal to the ab plane and 2.01 at 11° from a, with a root mean square of 2.56. On their own k-mesh, these sums have 0.29 states per eV and atom at the Fermi level.", "The resistivity times λ is 30.3 × 10⁻¹⁶ Ω m² along b, 34.9 at 7° from the normal to the ab plane and 63.6 at 7° from a, with a harmonic mean of 38.8."]}, "run_times": {"this_property": ["r²SCAN single point with band energies, 5 runs (6 atoms, 288 k-points): from 13 s (bands at 137 k-points) to 27 s (bands at 1,014 k-points) on 16 vCPUs (AMD EPYC), summing to 1.8 min.", "BoltzTraP2, band interpolation and Boltzmann transport, 3 runs (6 atoms, 4 bands): from 3 s (352 irreducible k-points) to 7 s (1,014 irreducible k-points) on 4 vCPUs (AMD EPYC), summing to 14 s.", "Together these used 30 vCPU-minutes."]}}